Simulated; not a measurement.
{"formula": "Ca3YZr2As6", "space_group": "C2/m", "property": "plasma frequency and Fermi velocity", "method": {"name": "r²SCAN", "program": "The DFT code and BoltzTraP2 26.3.1", "known_error": "In our tests on 28 metals, its plasma frequencies missed the measured ones by 13% in the median and were mostly too high, most of all in the magnets Fe and FeSn, at 1.7 and 2.6 times the measured."}, "notes": ["BoltzTraP2 interpolated the bands from 222 irreducible k-points. The sums over the Fermi surface are at 300 K, without spin–orbit coupling. The plasma frequency is Drude's, unscreened. All electrons are taken to have one mean free path λ, which isn't calculated. Correlations that make electrons heavier are left out."], "structure": {"cell": {"a": 6.982, "b": 12.093, "c": 7.199, "beta": 108.9}, "sites": [["Ca", "2a", 0, 0, 0], ["Ca", "4g", 0, 0.3362, 0], ["Y", "2d", 0, 0.5, 0.5], ["Zr", "4h", 0, 0.1673, 0.5], ["As", "4i", 0.2309, 0, 0.7283], ["As", "8j", 0.2492, 0.3274, 0.7291]], "relaxed_in": "r²SCAN", "starting_structure": "a calculated one from the Alexandria database"}, "values": {"plasma_frequency_eV": 2.64, "rms_fermi_velocity_1e5_m_per_s": 5.23, "resistivity_times_mean_free_path_1e-16_ohm_m2": 39.1, "lowest_plasma_frequency_eV": 2.12, "highest_plasma_frequency_eV": 2.87, "resistivity_times_mean_free_path_along_best_axis_1e-16_ohm_m2": 33.1, "resistivity_times_mean_free_path_along_worst_axis_1e-16_ohm_m2": 61.4}, "ground_state": {"method": "r²SCAN", "program": "dft", "energy_above_hull_meV_per_atom": 29, "magnetic_order": "none"}, "notes_on_the_results": {"notes": ["The plasma frequency is 2.87 eV along a, 2.85 along b and 2.12 normal to the ab plane, with a root mean square of 2.64. On their own k-mesh, these sums have 0.23 states per eV and atom at the Fermi level.", "The resistivity times λ is 33.1 × 10⁻¹⁶ Ω m² along a, 33.1 along b and 61.4 normal to the ab plane, with a harmonic mean of 39.1."]}, "run_times": {"this_property": ["r²SCAN single point with band energies, 3 runs (12 atoms, 180 k-points): from 18 s (bands at 88 k-points) to 23 s (bands at 320 k-points) on 16 vCPUs (AMD EPYC), summing to 60 s.", "BoltzTraP2, band interpolation and Boltzmann transport, 2 runs (12 atoms): 4 s (3 bands, 88 irreducible k-points) and 5 s (5 bands, 222 irreducible k-points) on 4 vCPUs (AMD EPYC).", "Together these used 17 vCPU-minutes."]}}